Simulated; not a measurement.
{"formula": "DyTiO3Cl", "space_group": "C2/m", "property": "infrared spectrum", "method": {"name": "r²SCAN, from the harmonic vibrations at Γ and the Born charges", "program": "our DFT code", "known_error": "In our tests of r²SCAN on 200 measured infrared and Raman lines of 41 crystals, half of the frequencies were within 1.6% and nine in ten within 7%, soft ones worst, but no intensity was compared with a measurement; none of those tests used our PAW files with 4f in the core."}, "notes": ["By symmetry, the optical modes are 12Ag + 6Bg, seen in Raman spectra alone; and 5Au + 10Bu, seen in infrared spectra alone.", "Only a few kinds of bond are examined in naming a mode's motion, so it may also stretch others.", "The lines are at their harmonic, transverse frequencies. Stability away from Γ wasn't calculated. Intensities are areas, averaged over directions and for a mole of the formula as it's written. A relative one has the largest as 100, and is null where symmetry forbids the line. Brackets give the direction of the field that is absorbed. Only the main shares of the kinetic energy are given.", "The remaining notes are on the crystal's structure and ground state.", "Dy is calculated as trivalent, with its 4f electrons held in the core, so their moment and levels are left out. Its PAW file is pslibrary's, regenerated with an added f projector that was set by agreement with VASP.", "The gap in r²SCAN is usually too narrow, but the 4f levels that are left out, above all Pr's and Tb's, can really lie inside a wide gap, and make the real one narrower still."], "caution": "Some of these results are doubtful; see the notes after them.", "structure": {"cell": {"a": 9.758, "b": 3.886, "c": 9.818, "beta": 106.74}, "sites": [["Dy", "4i", 0.222, 0, 0.2043], ["Ti", "4i", 0.3811, 0, 0.57], ["O", "4i", 0.1684, 0, 0.4351], ["O", "4i", 0.3502, 0, 0.7483], ["O", "4i", 0.4222, 0, 0.3757], ["Cl", "4i", 0.113, 0, 0.9041]], "relaxed_in": "r²SCAN", "starting_structure": "a calculated one from the Materials Project"}, "values": {"infrared_active_lines": 15, "strongest_line_cm-1": 353, "its_intensity_km_per_mol": 1434, "total_intensity_km_per_mol": 6629, "highest_polar_longitudinal_frequency_cm-1": 815, "lines": [{"frequency_cm-1": 85, "symmetry": "Bg", "relative_intensity": null, "raman_active": true, "kinetic_energy": "Dy 81%"}, {"frequency_cm-1": 87, "symmetry": "Ag", "relative_intensity": null, "raman_active": true, "kinetic_energy": "Dy 90%"}, {"frequency_cm-1": 115, "symmetry": "Bg", "relative_intensity": null, "raman_active": true, "kinetic_energy": "Ti 80%"}, {"frequency_cm-1": 119, "symmetry": "Au (∥ b)", "relative_intensity": 21, "raman_active": false, "kinetic_energy": "Ti 69%, Cl 17%"}, {"frequency_cm-1": 128, "symmetry": "Au (∥ b)", "relative_intensity": 0, "raman_active": false, "kinetic_energy": "Cl 71%, Dy 24%"}, {"frequency_cm-1": 133, "symmetry": "Bu (⊥ b)", "relative_intensity": 8, "raman_active": false, "kinetic_energy": "Cl 57%, O 19%"}, {"frequency_cm-1": 144, "symmetry": "Bg", "relative_intensity": null, "raman_active": true, "kinetic_energy": "Cl 93%"}, {"frequency_cm-1": 149, "symmetry": "Ag", "relative_intensity": null, "raman_active": true, "kinetic_energy": "Dy 94%"}, {"frequency_cm-1": 171, "symmetry": "Bu (⊥ b)", "relative_intensity": 6, "raman_active": false, "kinetic_energy": "Dy 35%, Cl 26%, O 21%"}, {"frequency_cm-1": 185, "symmetry": "Bu (⊥ b)", "relative_intensity": 16, "raman_active": false, "kinetic_energy": "Cl 84%"}, {"frequency_cm-1": 198, "symmetry": "Bg", "relative_intensity": null, "raman_active": true, "kinetic_energy": "O 89%"}, {"frequency_cm-1": 199, "symmetry": "Ag", "relative_intensity": null, "raman_active": true, "kinetic_energy": "Cl 43%, O 31%, Ti 24%"}, {"frequency_cm-1": 203, "symmetry": "Bu (⊥ b)", "relative_intensity": 11, "raman_active": false, "kinetic_energy": "O 40%, Ti 29%, Dy 29%"}, {"frequency_cm-1": 209, "symmetry": "Ag", "relative_intensity": null, "raman_active": true, "kinetic_energy": "Cl 98%"}, {"frequency_cm-1": 230, "symmetry": "Ag", "relative_intensity": null, "raman_active": true, "kinetic_energy": "Cl 47%, Ti 33%"}, {"frequency_cm-1": 253, "symmetry": "Au (∥ b)", "relative_intensity": 55, "raman_active": false, "kinetic_energy": "O 86%"}, {"frequency_cm-1": 302, "symmetry": "Ag", "relative_intensity": null, "raman_active": true, "kinetic_energy": "O 75%, Ti 20%"}, {"frequency_cm-1": 310, "symmetry": "Bu (⊥ b)", "relative_intensity": 21, "raman_active": false, "kinetic_energy": "O 77%, Ti 15%"}, {"frequency_cm-1": 319, "symmetry": "Bu (⊥ b)", "relative_intensity": 39, "raman_active": false, "kinetic_energy": "O 72%, Ti 26%", "motion": "stretches Ti–O"}, {"frequency_cm-1": 322, "symmetry": "Ag", "relative_intensity": null, "raman_active": true, "kinetic_energy": "O 65%, Ti 30%"}, {"frequency_cm-1": 353, "symmetry": "Au (∥ b)", "relative_intensity": 100, "raman_active": false, "kinetic_energy": "O 95%", "motion": "stretches Ti–O"}, {"frequency_cm-1": 399, "symmetry": "Ag", "relative_intensity": null, "raman_active": true, "kinetic_energy": "O 70%, Ti 29%", "motion": "stretches Ti–O"}, {"frequency_cm-1": 412, "symmetry": "Bu (⊥ b)", "relative_intensity": 11, "raman_active": false, "kinetic_energy": "O 89%"}, {"frequency_cm-1": 469, "symmetry": "Ag", "relative_intensity": null, "raman_active": true, "kinetic_energy": "O 73%, Ti 26%"}, {"frequency_cm-1": 475, "symmetry": "Ag", "relative_intensity": null, "raman_active": true, "kinetic_energy": "O 91%", "motion": "stretches Ti–O"}, {"frequency_cm-1": 476, "symmetry": "Bg", "relative_intensity": null, "raman_active": true, "kinetic_energy": "O 95%", "motion": "stretches Ti–O"}, {"frequency_cm-1": 558, "symmetry": "Bu (⊥ b)", "relative_intensity": 30, "raman_active": false, "kinetic_energy": "O 76%, Ti 22%", "motion": "stretches Ti–O"}, {"frequency_cm-1": 569, "symmetry": "Au (∥ b)", "relative_intensity": 8, "raman_active": false, "kinetic_energy": "O 97%"}, {"frequency_cm-1": 575, "symmetry": "Bu (⊥ b)", "relative_intensity": 90, "raman_active": false, "kinetic_energy": "O 81%, Ti 18%", "motion": "stretches Ti–O"}, {"frequency_cm-1": 607, "symmetry": "Bg", "relative_intensity": null, "raman_active": true, "kinetic_energy": "O 99%", "motion": "stretches Ti–O"}, {"frequency_cm-1": 637, "symmetry": "Ag", "relative_intensity": null, "raman_active": true, "kinetic_energy": "O 79%, Ti 20%", "motion": "stretches Ti–O"}, {"frequency_cm-1": 727, "symmetry": "Bu (⊥ b)", "relative_intensity": 46, "raman_active": false, "kinetic_energy": "O 89%", "motion": "stretches Ti–O"}, {"frequency_cm-1": 767, "symmetry": "Ag", "relative_intensity": null, "raman_active": true, "kinetic_energy": "O 94%", "motion": "stretches Ti–O"}]}, "ground_state": {"method": "r²SCAN", "program": "our DFT code", "energy_above_hull_meV_per_atom": 0, "magnetic_order_without_4f_moments": "none"}, "notes_on_the_results": {"notes": ["The second strongest line, at 575 cm⁻¹, is 90% as strong as the strongest, so a small error could make them change places.", "The Born charges, as means over directions and each element's atoms, are 4.01 for Dy, 5.12 for Ti, −2.60 for O and −1.33 for Cl. A line's dipole needn't follow from the mean Born charges, since their principal values run from 3.74 to 6.07 for Ti, from −4.45 to −1.04 for O and from −1.60 to −1.09 for Cl."]}, "run_times": {"this_property": ["Our DFT code, r²SCAN DFPT Γ-point phonons, permittivity and Born charges with their ground state (12 atoms, 48 k-points, 192-point k-mesh for the field's response in a reduced basis, 320-point k-mesh for the sum of the electric susceptibility): 5.4 min on 16 vCPUs (AMD EPYC)."]}}